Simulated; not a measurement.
{"formula": "C8H24Ge4MnN2S10", "space_group": "I-4", "property": "surface energy and band edges", "of": {"face": "(1 1 0)", "terminations": ["0.5 H (out of 2 H), with 0.5 H (out of 2 H) at 0.46 Å, half a plane of H at 0.68 Å, half a plane of C at 0.81 Å, half a plane of H at 1.11 Å, half a plane of H at 1.20 Å, half a plane of CH at 1.51 Å, S at 1.84 Å, 0.5 N (out of MnN) at 1.93 Å, half a plane of CH at 2.35 Å, half a plane of H at 2.66 Å, half a plane of H at 2.75 Å, S at 2.83 Å, half a plane of C at 3.05 Å, half a plane of H at 3.17 Å, 1.5 H (out of 2 H) at 3.43 Å, Ge at 3.59 Å, H at 3.76 Å, 1.5 H (out of 2 H) at 3.90 Å and S at 4.08 Å beneath it as cut", "0.5 H (out of 2 H), with 0.5 H (out of 2 H) at 0.46 Å, half a plane of H at 0.68 Å, half a plane of C at 0.80 Å, half a plane of H at 1.11 Å, half a plane of H at 1.20 Å, half a plane of CH at 1.51 Å, S at 1.84 Å, MnN0.5 (out of MnN) at 1.93 Å, half a plane of CH at 2.35 Å, half a plane of H at 2.66 Å, half a plane of H at 2.75 Å, S at 2.83 Å, half a plane of C at 3.05 Å, half a plane of H at 3.17 Å, 1.5 H (out of 2 H) at 3.43 Å, Ge at 3.59 Å, H at 3.76 Å, 1.5 H (out of 2 H) at 3.90 Å and S at 4.08 Å beneath it as cut"]}, "method": {"name": "r²SCAN+rVV10 on a slab", "program": "dft"}, "notes": ["The cut isn't flat, but goes round some atoms.", "The cut breaks 2.1 Mn–S (2.42 Å) bonds per nm², for the two new faces together.", "The slab's two sides differ, so its energy and stress are their means, and any pair of numbers is in the order of the terminations.", "The slab is bare and stoichiometric. A learned potential (PET-OMat) chose its cut.", "The remaining notes are on the crystal's structure and ground state.", "Without a U, the gap in r²SCAN+rVV10 of a compound with moments on an open d shell can be several times too narrow.", "r²SCAN+rVV10 can choose the wrong magnetic order, or give one to a crystal that really has none."], "caution": "Some of these results are doubtful; see the notes after them.", "values": {"mean_surface_energy_J_per_m2": null, "ionisation_energy_eV": null, "electron_affinity_eV": null}, "structure": {"cell": {"a": 9.403, "c": 14.201}, "sites": [["N", "2a", 0, 0, 0], ["N", "2c", 0, 0.5, 0.25], ["H", "8g", 0.0386, 0.1485, 0.1053], ["H", "8g", 0.0812, 0.1392, 0.8967], ["H", "8g", 0.0577, 0.3578, 0.1444], ["H", "8g", 0.0561, 0.7148, 0.2342], ["H", "8g", 0.0974, 0.3723, 0.3532], ["H", "8g", 0.0834, 0.7934, 0.016], ["Mn", "2b", 0, 0, 0.5], ["Ge", "8g", 0.0734, 0.3233, 0.6606], ["C", "8g", 0.0345, 0.6237, 0.189], ["C", "8g", 0.0503, 0.8814, 0.0608], ["S", "4f", 0, 0.5, 0.5659], ["S", "8g", 0.1076, 0.7562, 0.7477], ["S", "8g", 0.1679, 0.1555, 0.5778]], "relaxed_in": "r²SCAN+rVV10", "starting_structure": "a calculated one from the Materials Project", "slab": {"atoms": 294, "thickness_A": 19.9, "surface_cell": {"a": 13.3, "b": 14.2, "gamma": 90.0}}}, "ground_state": {"method": "r²SCAN+rVV10", "program": "dft", "energy_above_hull_meV_per_atom": 52, "magnetic_order": "antiferromagnetic"}, "notes_on_the_results": {"notes": ["As cut, the slab has an electric field inside, from a polar cut or from charge that passes between its sides, and it wasn't relaxed. Another termination of this face needn't have one. Such a field tilts a slab's levels, and makes its energy depend on its thickness. So its figures are unreliable, and none is given as a value.", "The remaining notes are on the crystal's structure and ground state.", "The spins lie 9.4 Å or more apart and hardly couple, so they would be paramagnetic at all but the lowest temperatures."], "on_the_method": {"known_error": "None applies, since it gives no value."}}, "run_times": {"this_property": ["The learned potential PET-OMat, first guess at the structure, which DFT may not use (98 atoms): 15 s on 4 vCPUs (Intel Xeon).", "The learned potential PET-OMat, screening and relaxations of candidate slabs, 6 runs: from 11 s (at most 96 atoms) to 19 min (at most 200 atoms, 4 faces) on 16 vCPUs, summing to 54 min.", "r²SCAN+rVV10 single point, 14 runs (spin-polarised): from 15 s (98 atoms, 16 k-points) to 26 min (196 atoms, 36 k-points, cell with vacuum) on 16 vCPUs, summing to 74 min.", "r²SCAN+rVV10 single point, 3 runs (294 atoms, 20 k-points, spin-polarised, cell with vacuum): 16 to 37 min each on 32 vCPUs (Intel Xeon), summing to 71 min.", "r²SCAN+rVV10 relaxation in a fixed cell, 3 runs (196 atoms, spin-polarised, cell with vacuum): from 16 min (4 k-points, 12 steps) to 39 min (9 k-points, 19 steps) on 16 vCPUs (Intel Xeon), summing to 76 min.", "r²SCAN+rVV10 relaxation in a fixed cell (294 atoms, 9 k-points, spin-polarised, cell with vacuum, 10 steps): 26 min on 32 vCPUs (Intel Xeon).", "r²SCAN+rVV10 single point with band energies (294 atoms, 20 k-points, bands at 14 k-points, spin-polarised, cell with vacuum): 30 min on 32 vCPUs (Intel Xeon).", "r²SCAN+rVV10 single point with band energies (98 atoms, 8 k-points, bands at 1 k-point, spin-polarised): 38 s on 16 vCPUs (Intel Xeon).", "HSE06 single point with band energies (98 atoms, 4 k-points, bands at 1 k-point, spin-polarised): 79 s on 32 vCPUs (Intel Xeon).", "HSE06 single point (196 atoms, 4 k-points, spin-polarised, cell with vacuum): 36 min on 16 vCPUs (Intel Xeon).", "Together these used 133 vCPU-hours.", "These runs were for 5 cuts of its faces together."]}}